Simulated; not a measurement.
{"formula": "BaGa2Sn2", "space_group": "I4/mmm", "property": "Bader charges", "method": {"name": "r²SCAN, with Bader's analysis of the density", "program": "our DFT code", "known_error": "In our tests on over 100 crystals, our DFT code's and VASP's mean charges of an element differed by 0.01 e in the median, and by about 0.3 e at most, in perchlorates, where our DFT code's match a calculation with all the electrons."}, "notes": ["A Bader charge is not an oxidation state: in a salt it's usually smaller, and in an alloy it also counts how the atoms share the space.", "Our own script averages the atoms' charges, and gives any maximum of the density on a bond between two like atoms of a non-metal or metalloid to those atoms.", "Electrons between the atoms, as in an electride, count as an atom's unless the density has a maximum there.", "The values leave out spin–orbit coupling.", "The remaining notes are on the crystal's structure and ground state.", "r²SCAN puts grey tin, the reference for Sn, about 0.1 eV per atom too far below white tin, the metal (against the real difference in Mehl et al., arXiv:2010.07168). So a metal's formation energy can be about 0.1 eV too high for each Sn atom, as our fit to measured intermetallics also finds, with a wide scatter. That changes its energy above the hull only where elemental Sn is a competing phase."], "structure": {"cell": {"a": 5.07, "c": 10.483}, "sites": [["Ba", "2a", 0, 0, 0], ["Ga", "4e", 0, 0, 0.379], ["Sn", "4d", 0, 0.5, 0.25]], "relaxed_in": "r²SCAN", "starting_structure": "a calculated one from the Alexandria database"}, "values": {"mean_charges_e": {"Ba": 1.27, "Ga": -0.24, "Sn": -0.39}, "mean_basin_volumes_Å3": {"Ba": 28.0, "Ga": 22.9, "Sn": 30.5}}, "ground_state": {"method": "r²SCAN", "program": "our DFT code", "energy_above_hull_meV_per_atom": 35, "magnetic_order": "none"}, "run_times": {"this_property": ["Our DFT code, r²SCAN single point with Bader charges (5 atoms, 800 k-points): 15 s on 4 vCPUs (AMD EPYC)."]}}